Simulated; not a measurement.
{"formula": "Zr3Al3Si2", "space_group": "P-62m", "property": "orbital make-up of the electronic states", "method": {"name": "r²SCAN, with Löwdin's projections of the states", "program": "our DFT code", "known_error": "In our tests on 61 crystals, our DFT code and VASP agreed within 0.05 eV on a centre and 1 point on a share nine times in ten, but another choice of orbitals often changes a share by 10 to 60% of itself, and typically moves a centre by 0.1 eV, or by 0.3 for an early metal's d and 0.7 for a metal's p."}, "notes": ["Our DFT code projects the states on free atoms' orbitals, made orthogonal by Löwdin's method, and our own script averages over energy, so counts and shares are approximate.", "A shell's centre is the mean energy of the middle 80% of its filled states, over all its element's atoms, and its marks are the means around their 10% and 90% points. Its count includes its share of the bonds, so a formally empty shell has one too.", "Energies are from the Fermi level, and states are counted down to −17 eV. A shell may have gaps between its marks, so its centre is a mean and needn't be a level. Weight in a distant band can pull a mark far out, and the centre too.", "Densities of states are of both spins, and are converged to about 5%, except beside narrow peaks and in dips. Those at the Fermi level are averaged over about 0.1 eV, so beside a steep edge they take in its tail.", "The rest of the states lies in shells that aren't named, such as most elements' outer s, or in no orbital, as between the atoms. Most metals' empty p shells aren't projected on, so their neighbours' counts and shares take in part of that weight."], "structure": {"cell": {"a": 6.583, "c": 3.787}, "sites": [["Zr", "3f", 0.3824, 0, 0], ["Al", "3g", 0.7546, 0, 0.5], ["Si", "2d", "1/3", "2/3", 0.5]], "relaxed_in": "r²SCAN", "starting_structure": "a calculated one from the Alexandria database"}, "values": {"filled_shells": {"Zr 4d": {"electrons_per_atom": 3.3, "centre_eV": -2.35, "lower_mark_eV": -6.2, "upper_mark_eV": -0.5}, "Al 3p": {"electrons_per_atom": 2.2, "centre_eV": -3.49, "lower_mark_eV": -8.2, "upper_mark_eV": -1.1}, "Si 3p": {"electrons_per_atom": 3.0, "centre_eV": -3.65, "lower_mark_eV": -6.5, "upper_mark_eV": -1.4}}, "states_at_the_fermi_level_per_eV_per_atom": 0.48, "mean_states_per_eV_per_atom_in_ranges_from_the_fermi_level": {"−1.5 to 0 eV": 0.46, "−0.3 to 0 eV": 0.36, "0 to 0.3 eV": 0.47, "0 to 1.5 eV": 0.39}, "shares_at_the_fermi_level_percent": {"Zr 4d": 77, "Al 3p": 10, "Si 3p": 3, "the rest": 10}, "states_at_the_fermi_level_per_eV_per_atom_of_its_element": {"Zr 4d": 0.99, "Al 3p": 0.12, "Si 3p": 0.064}}, "ground_state": {"method": "r²SCAN", "program": "our DFT code", "energy_above_hull_meV_per_atom": 71, "magnetic_order": "none"}, "notes_on_the_results": {"notes": ["Within 1.5 eV of the Fermi level the density of states, per eV and atom and averaged over about 0.1 eV, is highest (0.69) at −1.35 eV. Within 1.5 eV of the Fermi level it is lowest (0.14) at −0.35 eV."]}, "run_times": {"this_property": ["Our DFT code, r²SCAN single point with density of states (8 atoms, 324 k-points, 2,448-point k-mesh for the density of states): 42 s on 4 vCPUs (AMD EPYC)."]}}